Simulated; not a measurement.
{"formula": "Pb5SnSe6", "space_group": "C2/m", "property": "effective masses", "method": {"name": "r²SCAN+rVV10 without spin–orbit coupling or phonons, as the bare bands' conductivity masses, averaged over each edge's carriers at 300 K", "program": "The DFT code and BoltzTraP2 26.3.1", "known_error": "In our tests on two lead chalcogenides, of whose gaps spin–orbit coupling takes much, masses without it were about four times the measured ones or more."}, "notes": ["A carrier's mass is the harmonic mean over directions.", "The distance to the next band is the least at one k-point, among the states within 0.1 eV of the edge.", "Coordinates of k are in the reciprocal axes of the conventional cell.", "The remaining notes are on the crystal's structure and ground state.", "The ground state's two gaps alone don't show whether spin–orbit coupling has inverted the bands.", "Without spin–orbit coupling, the gap in r²SCAN+rVV10 of a compound of Pb, Bi or Po can be far wider than the real one, as it is in PbTe and Bi₂Te₃.", "With spin–orbit coupling a gap in r²SCAN+rVV10 is usually too narrow, unless the bands are inverted, so it needn't be nearer the real one than the gap without."], "caution": "Some of these results are doubtful; see the notes after them.", "values": {"electron_mass_mₑ": 0.16, "electron_masses_by_direction_mₑ": {"at 16° from the normal to the bc plane": 0.15, "across that direction": 0.16}, "electron_density_of_states_mass_mₑ": 0.32, "effective_density_of_conduction_states_at_300_K_per_cm3": 4.5e+18, "conduction_bottom_at": "Γ", "distance_to_the_next_conduction_band_eV": 0.86, "hole_mass_mₑ": 0.13, "hole_masses_by_direction_mₑ": {"at 8° from c": 0.12, "along b": 0.13, "at 8° from the normal to the bc plane": 0.14}, "hole_density_of_states_mass_mₑ": 0.16, "effective_density_of_valence_states_at_300_K_per_cm3": 1.6e+18, "valence_top_at": "zone-boundary point k = (0, 1, 0)", "distance_to_the_next_valence_band_eV": 0.54}, "structure": {"cell": {"a": 7.492, "b": 12.977, "c": 7.49, "beta": 109.47}, "sites": [["Pb", "2a", 0, 0, 0], ["Pb", "4g", 0, 0.3321, 0], ["Pb", "4h", 0, 0.1663, 0.5], ["Sn", "2d", 0, 0.5, 0.5], ["Se", "4i", 0.2545, 0, 0.7486], ["Se", "8j", 0.2464, 0.3357, 0.7467]], "relaxed_in": "r²SCAN+rVV10", "starting_structure": "a calculated one from the Alexandria database"}, "ground_state": {"method": "r²SCAN+rVV10", "program": "dft", "energy_above_hull_meV_per_atom": 10, "magnetic_order": "none"}, "notes_on_the_results": {"notes": ["Spin–orbit coupling, which is left out, takes much of HSE06's gap, so the real masses may be far from these, and even several times lighter.", "The conduction band comes within 0.02 eV of its bottom at the zone-boundary point k = (0, 1, 0) too.", "With spin–orbit coupling the conduction bottom is at the zone-boundary point k = (0.5, 0.5, −0.5), so the electrons' masses may differ from these.", "With spin–orbit coupling HSE06 leaves little or no gap, so the real crystal may be a semimetal without these band edges."]}, "run_times": {"this_property": ["r²SCAN+rVV10 single point with band energies, 6 runs (12 atoms, 80 k-points): from 13 s (bands at 265 k-points) to 42 s (bands at 243 k-points) on 16 vCPUs, summing to 2.5 min.", "BoltzTraP2, band interpolation and Boltzmann transport (12 atoms, 2 bands, 670 irreducible k-points): 24 s on 4 vCPUs (AMD EPYC).", "Together these used 41 vCPU-minutes."]}}